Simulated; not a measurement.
{"material": "amorphous Sc₂O₃ on GaN", "family": "amorphous insulators on GaN and silicon carbide", "design": {"channel": "GaN", "host": "Sc", "guest": null, "share": 0.3, "nitrogen": 0}, "what": "one periodic stack of amorphous Sc₂O₃ and GaN(0001), with two interfaces", "formula": "Ga120Sc44H18N120O75", "method": "Quenched from the melt with the learned potential PET-MAD, and partly relaxed in r²SCAN with the channel's inner planes held. The barriers use this stack's line-up, HSE06 edges for the channel, and dielectric-dependent PBE0 edges for the vibrating glass. The channel is two mirrored halves, whose backs are capped with hydrogen and face each other across a gap.", "check_against_measurements": {"summary": "Barriers for holes were compared with 18 photoemission values from three groups, mostly of simple oxides on GaN. A change of insulator within one group's values was 0.63 eV off, against 1.03 eV for predicting no change, but among the metal oxides alone it was hardly better than predicting no change. Barriers for electrons failed the same check (1.6 eV off, no better than no change), and oxynitrides, the interface's own dipole and the other properties are unchecked.", "properties": {"barrier for holes": {"bar": "missed, with an error in a change of 0.63 eV, where 0.5 was allowed and predicting no change gives 1.03", "least_change_taken_as_resolved": "0.65 eV"}}, "failed": {"barrier for electrons": "an error in a change of 1.63 eV, against a bar of 0.50 and 1.60 for predicting no change"}}, "caveats": ["The hybrid's gaps of these glasses can miss those of real films by about 2 eV either way. Silica's is 9.9 eV against a measured 8.9 (Afanas'ev and Stesmans, 2000), and MgO's barriers on GaN are 2.3 eV for holes and 0.1 for electrons, against a measured 1.2 and 2.8 (Supardan and colleagues, 2019)."], "caution": "Some of these results are doubtful; see the notes after them.", "quench_ps": 13.8, "barriers_ev": {"electrons": 1.12, "holes": 1.502}, "r2scan_gap_at_one_k_point_ev": 2.382, "largest_force_left_ev_angstrom": 0.253, "structure_from_learned_potential": {"lattice_angstrom": [[9.567, 5.524, 0.0], [-9.567, 5.524, 0.0], [0.0, 0.0, 44.556]], "sites_fractional": [["Ga", 0.0005, 0.5021, 0.6303], ["Ga", 0.1622, 0.8302, 0.6306], ["Ga", 0.0008, 0.0015, 0.6296], ["Ga", 0.1698, 0.3377, 0.6293], ["Ga", 0.3329, 0.6677, 0.6307], ["Ga", 0.3348, 0.1682, 0.6294], ["Ga", 0.504, 0.501, 0.6307], ["Ga", 0.667, 0.8349, 0.6293], ["Ga", 0.4987, 0.0002, 0.628], ["Ga", 0.6671, 0.3326, 0.6289], ["Ga", 0.8305, 0.6697, 0.633], ["Ga", 0.8342, 0.1686, 0.6283], ["N", 0.1671, 0.6678, 0.6156], ["N", 0.329, 0.998, 0.6158], ["N", 0.1684, 0.1689, 0.6153], ["N", 0.3382, 0.5036, 0.6157], ["N", 0.4985, 0.8326, 0.6153], ["N", 0.5005, 0.3341, 0.6154], ["N", 0.6669, 0.6679, 0.6158], ["N", 0.8346, 0.0011, 0.6152], ["N", 0.6653, 0.1663, 0.6141], ["N", 0.8334, 0.5043, 0.6165], ["N", 0.998, 0.8322, 0.6161], ["N", 0.0023, 0.3362, 0.6153], ["Ga", 0.167, 0.6669, 0.5718], ["Ga", 0.3322, 0.9994, 0.5716], ["Ga", 0.1669, 0.1669, 0.5715], ["Ga", 0.3345, 0.5008, 0.5718], ["Ga", 0.4996, 0.8326, 0.5715], ["Ga", 0.5, 0.3337, 0.5715], ["Ga", 0.6671, 0.6665, 0.5719], ["Ga", 0.8336, 1.0, 0.5714], ["Ga", 0.6665, 0.1668, 0.5709], ["Ga", 0.8337, 0.5015, 0.5722], ["Ga", 0.9994, 0.8325, 0.5721], ["Ga", 0.0006, 0.3341, 0.5715], ["N", 0.0, 0.5, 0.5571], ["N", 0.1667, 0.8333, 0.5571], ["N", 0.0, 0.0, 0.5571], ["N", 0.1667, 0.3333, 0.5571], ["N", 0.3333, 0.6667, 0.5571], ["N", 0.3333, 0.1667, 0.5571], ["N", 0.5, 0.5, 0.5571], ["N", 0.6667, 0.8333, 0.5571], ["N", 0.5, 0.0, 0.5571], ["N", 0.6667, 0.3333, 0.5571], ["N", 0.8333, 0.6667, 0.5571], ["N", 0.8333, 0.1667, 0.5571], ["Ga", 0.0, 0.5, 0.5131], ["Ga", 0.1667, 0.8333, 0.5131], ["Ga", 0.0, 0.0, 0.5131], ["Ga", 0.1667, 0.3333, 0.5131], ["Ga", 0.3333, 0.6667, 0.5131], ["Ga", 0.3333, 0.1667, 0.5131], ["Ga", 0.5, 0.5, 0.5131], ["Ga", 0.6667, 0.8333, 0.5131], ["Ga", 0.5, 0.0, 0.5131], ["Ga", 0.6667, 0.3333, 0.5131], ["Ga", 0.8333, 0.6667, 0.5131], ["Ga", 0.8333, 0.1667, 0.5131], ["N", 0.1667, 0.6667, 0.4988], ["N", 0.3333, 1.0, 0.4988], ["N", 0.1667, 0.1667, 0.4988], ["N", 0.3333, 0.5, 0.4988], ["N", 0.5, 0.8333, 0.4988], ["N", 0.5, 0.3333, 0.4988], ["N", 0.6667, 0.6667, 0.4988], ["N", 0.8333, 1.0, 0.4988], ["N", 0.6667, 0.1667, 0.4988], ["N", 0.8333, 0.5, 0.4988], ["N", 0.0, 0.8333, 0.4988], ["N", 1.0, 0.3333, 0.4988], ["Ga", 0.1667, 0.6667, 0.4548], ["Ga", 0.3333, 1.0, 0.4548], ["Ga", 0.1667, 0.1667, 0.4548], ["Ga", 0.3333, 0.5, 0.4548], ["Ga", 0.5, 0.8333, 0.4548], ["Ga", 0.5, 0.3333, 0.4548], ["Ga", 0.6667, 0.6667, 0.4548], ["Ga", 0.8333, 1.0, 0.4548], ["Ga", 0.6667, 0.1667, 0.4548], ["Ga", 0.8333, 0.5, 0.4548], ["Ga", 0.0, 0.8333, 0.4548], ["Ga", 1.0, 0.3333, 0.4548], ["N", 0.0, 0.5, 0.4405], ["N", 0.1667, 0.8333, 0.4405], ["N", 0.0, 0.0, 0.4405], ["N", 0.1667, 0.3333, 0.4405], ["N", 0.3333, 0.6667, 0.4405], ["N", 0.3333, 0.1667, 0.4405], ["N", 0.5, 0.5, 0.4405], ["N", 0.6667, 0.8333, 0.4405], ["N", 0.5, 0.0, 0.4405], ["N", 0.6667, 0.3333, 0.4405], ["N", 0.8333, 0.6667, 0.4405], ["N", 0.8333, 0.1667, 0.4405], ["Ga", 0.0, 0.5, 0.3966], ["Ga", 0.1667, 0.8333, 0.3966], ["Ga", 0.0, 0.0, 0.3966], ["Ga", 0.1667, 0.3333, 0.3966], ["Ga", 0.3333, 0.6667, 0.3966], ["Ga", 0.3333, 0.1667, 0.3966], ["Ga", 0.5, 0.5, 0.3966], ["Ga", 0.6667, 0.8333, 0.3966], ["Ga", 0.5, 0.0, 0.3966], ["Ga", 0.6667, 0.3333, 0.3966], ["Ga", 0.8333, 0.6667, 0.3966], ["Ga", 0.8333, 0.1667, 0.3966], ["N", 0.1667, 0.6667, 0.3822], ["N", 0.3333, 1.0, 0.3822], ["N", 0.1667, 0.1667, 0.3822], ["N", 0.3333, 0.5, 0.3822], ["N", 0.5, 0.8333, 0.3822], ["N", 0.5, 0.3333, 0.3822], ["N", 0.6667, 0.6667, 0.3822], ["N", 0.8333, 1.0, 0.3822], ["N", 0.6667, 0.1667, 0.3822], ["N", 0.8333, 0.5, 0.3822], ["N", 0.0, 0.8333, 0.3822], ["N", 1.0, 0.3333, 0.3822], ["H", 0.3333, 1.0, 0.3593], ["H", 0.1667, 0.1667, 0.3593], ["H", 0.3333, 0.5, 0.3593], ["H", 0.5, 0.8333, 0.3593], ["H", 0.6667, 0.6667, 0.3593], ["H", 0.6667, 0.1667, 0.3593], ["H", 0.8333, 0.5, 0.3593], ["H", 0.0, 0.8333, 0.3593], ["H", 1.0, 0.3333, 0.3593], ["Ga", 0.0022, 0.4946, 0.0007], ["Ga", 0.1712, 0.8278, 0.9991], ["Ga", 0.0062, 0.9964, 0.9997], ["Ga", 0.1688, 0.3286, 0.002], ["Ga", 0.3376, 0.6607, 0.0001], ["Ga", 0.3366, 0.1639, 0.9994], ["Ga", 0.5041, 0.4964, 0.0015], ["Ga", 0.6725, 0.8302, 0.9986], ["Ga", 0.5023, 0.9942, 0.9977], ["Ga", 0.6691, 0.3295, 0.0002], ["Ga", 0.8363, 0.6642, 0.9988], ["Ga", 0.8358, 0.1631, 0.0012], ["N", 0.1711, 0.6629, 0.0143], ["N", 0.3371, 0.9965, 0.0132], ["N", 0.1705, 0.1623, 0.0147], ["N", 0.3361, 0.4958, 0.0151], ["N", 0.5041, 0.8297, 0.0132], ["N", 0.5019, 0.3282, 0.0148], ["N", 0.6712, 0.6644, 0.0146], ["N", 0.838, 0.9959, 0.0139], ["N", 0.6666, 0.1606, 0.0141], ["N", 0.8354, 0.4971, 0.0139], ["N", 0.0054, 0.8303, 0.0139], ["N", 0.0011, 0.3293, 0.0155], ["Ga", 0.1675, 0.6666, 0.0581], ["Ga", 0.3341, 0.9996, 0.0575], ["Ga", 0.1672, 0.1657, 0.0584], ["Ga", 0.3338, 0.4999, 0.0586], ["Ga", 0.501, 0.8333, 0.0575], ["Ga", 0.5, 0.3324, 0.0584], ["Ga", 0.6678, 0.6669, 0.0581], ["Ga", 0.8339, 0.9991, 0.0579], ["Ga", 0.6661, 0.1655, 0.0579], ["Ga", 0.8335, 0.4999, 0.0579], ["Ga", 0.0008, 0.8329, 0.0578], ["Ga", 0.9999, 0.333, 0.0588], ["N", 0.0, 0.5, 0.0727], ["N", 0.1667, 0.8333, 0.0727], ["N", 0.0, 0.0, 0.0727], ["N", 0.1667, 0.3333, 0.0727], ["N", 0.3333, 0.6667, 0.0727], ["N", 0.3333, 0.1667, 0.0727], ["N", 0.5, 0.5, 0.0727], ["N", 0.6667, 0.8333, 0.0727], ["N", 0.5, 0.0, 0.0727], ["N", 0.6667, 0.3333, 0.0727], ["N", 0.8333, 0.6667, 0.0727], ["N", 0.8333, 0.1667, 0.0727], ["Ga", 0.0, 0.5, 0.1166], ["Ga", 0.1667, 0.8333, 0.1166], ["Ga", 0.0, 0.0, 0.1166], ["Ga", 0.1667, 0.3333, 0.1166], ["Ga", 0.3333, 0.6667, 0.1166], ["Ga", 0.3333, 0.1667, 0.1166], ["Ga", 0.5, 0.5, 0.1166], ["Ga", 0.6667, 0.8333, 0.1166], ["Ga", 0.5, 0.0, 0.1166], ["Ga", 0.6667, 0.3333, 0.1166], ["Ga", 0.8333, 0.6667, 0.1166], ["Ga", 0.8333, 0.1667, 0.1166], ["N", 0.1667, 0.6667, 0.1309], ["N", 0.3333, 1.0, 0.1309], ["N", 0.1667, 0.1667, 0.1309], ["N", 0.3333, 0.5, 0.1309], ["N", 0.5, 0.8333, 0.1309], ["N", 0.5, 0.3333, 0.1309], ["N", 0.6667, 0.6667, 0.1309], ["N", 0.8333, 1.0, 0.1309], ["N", 0.6667, 0.1667, 0.1309], ["N", 0.8333, 0.5, 0.1309], ["N", 0.0, 0.8333, 0.1309], ["N", 1.0, 0.3333, 0.1309], ["Ga", 0.1667, 0.6667, 0.1749], ["Ga", 0.3333, 1.0, 0.1749], ["Ga", 0.1667, 0.1667, 0.1749], ["Ga", 0.3333, 0.5, 0.1749], ["Ga", 0.5, 0.8333, 0.1749], ["Ga", 0.5, 0.3333, 0.1749], ["Ga", 0.6667, 0.6667, 0.1749], ["Ga", 0.8333, 1.0, 0.1749], ["Ga", 0.6667, 0.1667, 0.1749], ["Ga", 0.8333, 0.5, 0.1749], ["Ga", 0.0, 0.8333, 0.1749], ["Ga", 1.0, 0.3333, 0.1749], ["N", 0.0, 0.5, 0.1892], ["N", 0.1667, 0.8333, 0.1892], ["N", 0.0, 0.0, 0.1892], ["N", 0.1667, 0.3333, 0.1892], ["N", 0.3333, 0.6667, 0.1892], ["N", 0.3333, 0.1667, 0.1892], ["N", 0.5, 0.5, 0.1892], ["N", 0.6667, 0.8333, 0.1892], ["N", 0.5, 0.0, 0.1892], ["N", 0.6667, 0.3333, 0.1892], ["N", 0.8333, 0.6667, 0.1892], ["N", 0.8333, 0.1667, 0.1892], ["Ga", 0.0, 0.5, 0.2332], ["Ga", 0.1667, 0.8333, 0.2332], ["Ga", 0.0, 0.0, 0.2332], ["Ga", 0.1667, 0.3333, 0.2332], ["Ga", 0.3333, 0.6667, 0.2332], ["Ga", 0.3333, 0.1667, 0.2332], ["Ga", 0.5, 0.5, 0.2332], ["Ga", 0.6667, 0.8333, 0.2332], ["Ga", 0.5, 0.0, 0.2332], ["Ga", 0.6667, 0.3333, 0.2332], ["Ga", 0.8333, 0.6667, 0.2332], ["Ga", 0.8333, 0.1667, 0.2332], ["N", 0.1667, 0.6667, 0.2475], ["N", 0.3333, 1.0, 0.2475], ["N", 0.1667, 0.1667, 0.2475], ["N", 0.3333, 0.5, 0.2475], ["N", 0.5, 0.8333, 0.2475], ["N", 0.5, 0.3333, 0.2475], ["N", 0.6667, 0.6667, 0.2475], ["N", 0.8333, 1.0, 0.2475], ["N", 0.6667, 0.1667, 0.2475], ["N", 0.8333, 0.5, 0.2475], ["N", 0.0, 0.8333, 0.2475], ["N", 1.0, 0.3333, 0.2475], ["H", 0.3333, 1.0, 0.2704], ["H", 0.1667, 0.1667, 0.2704], ["H", 0.3333, 0.5, 0.2704], ["H", 0.5, 0.8333, 0.2704], ["H", 0.6667, 0.6667, 0.2704], ["H", 0.6667, 0.1667, 0.2704], ["H", 0.8333, 0.5, 0.2704], ["H", 0.0, 0.8333, 0.2704], ["H", 1.0, 0.3333, 0.2704], ["O", 0.7847, 0.4005, 0.7927], ["O", 0.4562, 0.7369, 0.9034], ["O", 0.5129, 0.6076, 0.7291], ["Sc", 0.0908, 0.3874, 0.7472], ["Sc", 0.5016, 0.3284, 0.9366], ["Sc", 0.2363, 0.7859, 0.8219], ["O", 0.1454, 0.2629, 0.8432], ["O", 0.7311, 0.1267, 0.7809], ["Sc", 0.825, 0.9202, 0.8224], ["O", 0.1541, 0.8202, 0.6737], ["O", 0.3191, 0.9407, 0.9029], ["O", 0.7924, 0.1984, 0.8992], ["Sc", 0.6544, 0.0094, 0.6913], ["Sc", 0.2377, 0.4415, 0.8174], ["O", 0.695, 0.6852, 0.9063], ["O", 0.2507, 0.2792, 0.785], ["O", 0.4885, 0.9936, 0.6697], ["Sc", 0.8836, 0.5306, 0.7536], ["Sc", 0.9326, 0.1753, 0.8738], ["O", 0.3392, 0.1646, 0.9571], ["O", 0.3739, 0.855, 0.7843], ["O", 0.2294, 0.1098, 0.8916], ["O", 0.8338, 0.1586, 0.9596], ["O", 0.1984, 0.3455, 0.6704], ["Sc", 0.3326, 0.9875, 0.6938], ["O", 0.9138, 0.0267, 0.9033], ["O", 0.4225, 0.5233, 0.8447], ["Sc", 0.853, 0.837, 0.9302], ["Sc", 0.991, 0.846, 0.6984], ["Sc", 0.4191, 0.4389, 0.7595], ["O", 0.5191, 0.5026, 0.6731], ["O", 0.0247, 0.0118, 0.6707], ["O", 0.0587, 0.2111, 0.7286], ["Sc", 0.6727, 0.1589, 0.9368], ["O", 0.1539, 0.3215, 0.9609], ["O", 0.8625, 0.6818, 0.958], ["Sc", 0.9945, 0.1614, 0.9378], ["Sc", 0.1716, 0.178, 0.693], ["Sc", 0.522, 0.3252, 0.6981], ["O", 0.4386, 0.8806, 0.8428], ["O", 0.6558, 0.311, 0.9588], ["O", 0.0214, 0.0049, 0.9572], ["Sc", 0.4427, 0.7183, 0.86], ["Sc", 0.8686, 0.2748, 0.8106], ["Sc", 0.6034, 0.5638, 0.8719], ["O", 0.2531, 0.9664, 0.84], ["O", 0.4645, 0.1303, 0.7259], ["O", 0.9783, 0.458, 0.7286], ["O", 0.0415, 0.7006, 0.8495], ["O", 0.1683, 0.6366, 0.9104], ["O", 0.8169, 0.174, 0.6689], ["O", 0.1875, 0.8248, 0.9571], ["O", 0.7477, 0.1627, 0.7234], ["Sc", 0.8728, 0.594, 0.8205], ["Sc", 0.8316, 0.3377, 0.6936], ["O", 0.3459, 0.6457, 0.9577], ["O", 0.6952, 0.4737, 0.848], ["Sc", 0.2001, 0.1171, 0.8222], ["O", 0.5607, 0.4636, 0.7887], ["O", 0.8427, 0.8613, 0.7286], ["O", 0.8244, 0.7052, 0.674], ["O", 0.6615, 0.8473, 0.6706], ["Sc", 0.1596, 0.6471, 0.699], ["Sc", 0.3517, 0.8141, 0.9298], ["O", 0.9682, 0.7123, 0.7328], ["Sc", 0.4151, 0.092, 0.8709], ["Sc", 0.6803, 0.7294, 0.7018], ["Sc", 0.1263, 0.1217, 0.7575], ["Sc", 0.2011, 0.9936, 0.9324], ["O", 0.3879, 0.5805, 0.7843], ["O", 0.231, 0.6089, 0.841], ["O", 0.0093, 0.9681, 0.8411], ["O", 0.35, 0.3288, 0.7203], ["O", 0.0566, 0.3811, 0.7908], ["Sc", 0.5633, 0.3129, 0.8165], ["Sc", 0.3555, 0.5064, 0.6943], ["Sc", 0.5342, 0.6509, 0.9344], ["O", 0.3123, 0.6473, 0.6723], ["O", 0.6844, 0.8129, 0.9574], ["O", 0.3455, 0.1679, 0.6719], ["Sc", 0.6446, 0.2177, 0.7526], ["O", 0.6668, 0.3286, 0.6703], ["O", 0.1098, 0.3269, 0.9022], ["O", 0.702, 0.397, 0.7287], ["O", 0.9237, 0.3726, 0.8506], ["O", 0.6452, 0.8538, 0.7901], ["O", 0.4525, 0.4342, 0.9022], ["O", 0.3018, 0.8328, 0.7255], ["O", 0.1681, 0.0166, 0.7225], ["Sc", 0.061, 0.5506, 0.8727], ["O", 0.02, 0.8261, 0.911], ["O", 0.5618, 0.2324, 0.9026], ["O", 0.4914, 0.1374, 0.7863], ["O", 0.9413, 0.0056, 0.7804], ["O", 0.8087, 0.7225, 0.8016], ["Sc", 0.7449, 0.3293, 0.8771], ["O", 0.1707, 0.9851, 0.7824], ["Sc", 0.0907, 0.8938, 0.8699], ["Sc", 0.2762, 0.3044, 0.8789], ["Sc", 0.5637, 0.0103, 0.8105], ["Sc", 0.5837, 0.6488, 0.8058], ["O", 0.2523, 0.5572, 0.7286], ["Sc", 0.9901, 0.6397, 0.9334], ["Sc", 0.42, 0.7377, 0.7503], ["O", 0.5088, 0.9832, 0.9553], ["O", 0.8197, 0.0907, 0.8351], ["O", 0.0196, 0.5005, 0.9594], ["O", 0.018, 0.6755, 0.7883], ["O", 0.6081, 0.1808, 0.8416], ["O", 0.3896, 0.2433, 0.8434], ["Sc", 0.9659, 0.823, 0.7702], ["Sc", 0.1685, 0.4837, 0.9375], ["O", 0.9989, 0.5035, 0.6717], ["Sc", 0.3291, 0.9834, 0.7592], ["Sc", 0.7669, 0.9841, 0.7554], ["O", 0.6492, 0.7517, 0.8461], ["O", 0.8896, 0.5065, 0.8985], ["O", 0.5112, 0.4897, 0.9604], ["O", 0.596, 0.879, 0.7285]]}, "structure_after_r2scan": {"lattice_angstrom": [[9.567, 5.524, 0.0], [-9.567, 5.524, 0.0], [0.0, 0.0, 44.556]], "sites_fractional": [["Ga", 0.9969, 0.5003, 0.6293], ["Ga", 0.1608, 0.8314, 0.6297], ["Ga", 0.9985, 0.0026, 0.6297], ["Ga", 0.1684, 0.3384, 0.6292], ["Ga", 0.3303, 0.6688, 0.6301], ["Ga", 0.3306, 0.167, 0.63], ["Ga", 0.5021, 0.5022, 0.6306], ["Ga", 0.6609, 0.8312, 0.6295], ["Ga", 0.5006, 0.0013, 0.6287], ["Ga", 0.6635, 0.3331, 0.6287], ["Ga", 0.83, 0.6713, 0.6321], ["Ga", 0.8317, 0.169, 0.6292], ["N", 0.1637, 0.6678, 0.6154], ["N", 0.3298, 0.9991, 0.6162], ["N", 0.166, 0.169, 0.6154], ["N", 0.3365, 0.505, 0.6156], ["N", 0.4958, 0.8331, 0.6148], ["N", 0.4963, 0.3335, 0.6155], ["N", 0.6654, 0.6675, 0.6155], ["N", 0.8306, 0.0, 0.616], ["N", 0.6647, 0.1679, 0.6142], ["N", 0.8306, 0.5043, 0.6161], ["N", 0.9975, 0.8346, 0.6158], ["N", 0.0, 0.3351, 0.6152], ["Ga", 0.1666, 0.6669, 0.5716], ["Ga", 0.3328, 0.9998, 0.5719], ["Ga", 0.1668, 0.167, 0.5716], ["Ga", 0.3344, 0.5011, 0.5718], ["Ga", 0.4993, 0.833, 0.5714], ["Ga", 0.4993, 0.3336, 0.5716], ["Ga", 0.6668, 0.6666, 0.5718], ["Ga", 0.8329, 0.9998, 0.5718], ["Ga", 0.6665, 0.1668, 0.571], ["Ga", 0.8331, 0.5014, 0.572], ["Ga", 0.9992, 0.833, 0.5719], ["Ga", 0.0002, 0.3335, 0.5715], ["N", 0.0, 0.5, 0.5571], ["N", 0.1667, 0.8333, 0.5571], ["N", 0.0, 0.0, 0.5571], ["N", 0.1667, 0.3333, 0.5571], ["N", 0.3333, 0.6667, 0.5571], ["N", 0.3333, 0.1667, 0.5571], ["N", 0.5, 0.5, 0.5571], ["N", 0.6667, 0.8333, 0.5571], ["N", 0.5, 0.0, 0.5571], ["N", 0.6667, 0.3333, 0.5571], ["N", 0.8333, 0.6667, 0.5571], ["N", 0.8333, 0.1667, 0.5571], ["Ga", 0.0, 0.5, 0.5131], ["Ga", 0.1667, 0.8333, 0.5131], ["Ga", 0.0, 0.0, 0.5131], ["Ga", 0.1667, 0.3333, 0.5131], ["Ga", 0.3333, 0.6667, 0.5131], ["Ga", 0.3333, 0.1667, 0.5131], ["Ga", 0.5, 0.5, 0.5131], ["Ga", 0.6667, 0.8333, 0.5131], ["Ga", 0.5, 0.0, 0.5131], ["Ga", 0.6667, 0.3333, 0.5131], ["Ga", 0.8333, 0.6667, 0.5131], ["Ga", 0.8333, 0.1667, 0.5131], ["N", 0.1667, 0.6667, 0.4988], ["N", 0.3333, 1.0, 0.4988], ["N", 0.1667, 0.1667, 0.4988], ["N", 0.3333, 0.5, 0.4988], ["N", 0.5, 0.8333, 0.4988], ["N", 0.5, 0.3333, 0.4988], ["N", 0.6667, 0.6667, 0.4988], ["N", 0.8333, 1.0, 0.4988], ["N", 0.6667, 0.1667, 0.4988], ["N", 0.8333, 0.5, 0.4988], ["N", 0.0, 0.8333, 0.4988], ["N", 1.0, 0.3333, 0.4988], ["Ga", 0.1667, 0.6667, 0.4548], ["Ga", 0.3333, 1.0, 0.4548], ["Ga", 0.1667, 0.1667, 0.4548], ["Ga", 0.3333, 0.5, 0.4548], ["Ga", 0.5, 0.8333, 0.4548], ["Ga", 0.5, 0.3333, 0.4548], ["Ga", 0.6667, 0.6667, 0.4548], ["Ga", 0.8333, 1.0, 0.4548], ["Ga", 0.6667, 0.1667, 0.4548], ["Ga", 0.8333, 0.5, 0.4548], ["Ga", 0.0, 0.8333, 0.4548], ["Ga", 1.0, 0.3333, 0.4548], ["N", 0.0, 0.5, 0.4405], ["N", 0.1667, 0.8333, 0.4405], ["N", 0.0, 0.0, 0.4405], ["N", 0.1667, 0.3333, 0.4405], ["N", 0.3333, 0.6667, 0.4405], ["N", 0.3333, 0.1667, 0.4405], ["N", 0.5, 0.5, 0.4405], ["N", 0.6667, 0.8333, 0.4405], ["N", 0.5, 0.0, 0.4405], ["N", 0.6667, 0.3333, 0.4405], ["N", 0.8333, 0.6667, 0.4405], ["N", 0.8333, 0.1667, 0.4405], ["Ga", 0.0, 0.5, 0.3966], ["Ga", 0.1667, 0.8333, 0.3966], ["Ga", 0.0, 0.0, 0.3966], ["Ga", 0.1667, 0.3333, 0.3966], ["Ga", 0.3333, 0.6667, 0.3966], ["Ga", 0.3333, 0.1667, 0.3966], ["Ga", 0.5, 0.5, 0.3966], ["Ga", 0.6667, 0.8333, 0.3966], ["Ga", 0.5, 0.0, 0.3966], ["Ga", 0.6667, 0.3333, 0.3966], ["Ga", 0.8333, 0.6667, 0.3966], ["Ga", 0.8333, 0.1667, 0.3966], ["N", 0.1667, 0.6667, 0.3822], ["N", 0.3333, 1.0, 0.3822], ["N", 0.1667, 0.1667, 0.3822], ["N", 0.3333, 0.5, 0.3822], ["N", 0.5, 0.8333, 0.3822], ["N", 0.5, 0.3333, 0.3822], ["N", 0.6667, 0.6667, 0.3822], ["N", 0.8333, 1.0, 0.3822], ["N", 0.6667, 0.1667, 0.3822], ["N", 0.8333, 0.5, 0.3822], ["N", 0.0, 0.8333, 0.3822], ["N", 1.0, 0.3333, 0.3822], ["H", 0.3333, 1.0, 0.3593], ["H", 0.1667, 0.1667, 0.3593], ["H", 0.3333, 0.5, 0.3593], ["H", 0.5, 0.8333, 0.3593], ["H", 0.6667, 0.6667, 0.3593], ["H", 0.6667, 0.1667, 0.3593], ["H", 0.8333, 0.5, 0.3593], ["H", 0.0, 0.8333, 0.3593], ["H", 1.0, 0.3333, 0.3593], ["Ga", 0.0002, 0.4978, 0.0006], ["Ga", 0.1694, 0.8313, 0.9994], ["Ga", 0.0041, 0.9997, 0.0002], ["Ga", 0.1677, 0.3329, 0.0016], ["Ga", 0.3346, 0.6632, 0.9998], ["Ga", 0.335, 0.167, 0.9996], ["Ga", 0.503, 0.4998, 0.0016], ["Ga", 0.669, 0.8319, 0.9992], ["Ga", 0.5015, 0.9976, 0.9974], ["Ga", 0.667, 0.332, 0.9997], ["Ga", 0.8344, 0.6676, 0.9996], ["Ga", 0.8338, 0.1664, 0.0003], ["N", 0.1691, 0.6656, 0.0143], ["N", 0.3364, 0.9997, 0.0132], ["N", 0.1692, 0.1662, 0.0146], ["N", 0.3351, 0.4992, 0.015], ["N", 0.5013, 0.8322, 0.0132], ["N", 0.5009, 0.3315, 0.0147], ["N", 0.6694, 0.6672, 0.015], ["N", 0.8357, 0.9993, 0.0138], ["N", 0.6657, 0.1638, 0.0137], ["N", 0.8333, 0.4993, 0.0138], ["N", 0.0041, 0.8337, 0.0142], ["N", 0.9992, 0.332, 0.0152], ["Ga", 0.1672, 0.6668, 0.0581], ["Ga", 0.3342, 0.0, 0.0574], ["Ga", 0.1672, 0.1664, 0.0583], ["Ga", 0.3336, 0.5002, 0.0585], ["Ga", 0.5003, 0.8336, 0.0575], ["Ga", 0.5, 0.3328, 0.0583], ["Ga", 0.6675, 0.6671, 0.0583], ["Ga", 0.8336, 0.9997, 0.0579], ["Ga", 0.666, 0.1659, 0.0577], ["Ga", 0.8331, 0.5, 0.0579], ["Ga", 0.0007, 0.8334, 0.058], ["Ga", 0.9996, 0.3332, 0.0586], ["N", 0.0, 0.5, 0.0727], ["N", 0.1667, 0.8333, 0.0727], ["N", 0.0, 0.0, 0.0727], ["N", 0.1667, 0.3333, 0.0727], ["N", 0.3333, 0.6667, 0.0727], ["N", 0.3333, 0.1667, 0.0727], ["N", 0.5, 0.5, 0.0727], ["N", 0.6667, 0.8333, 0.0727], ["N", 0.5, 0.0, 0.0727], ["N", 0.6667, 0.3333, 0.0727], ["N", 0.8333, 0.6667, 0.0727], ["N", 0.8333, 0.1667, 0.0727], ["Ga", 0.0, 0.5, 0.1166], ["Ga", 0.1667, 0.8333, 0.1166], ["Ga", 0.0, 0.0, 0.1166], ["Ga", 0.1667, 0.3333, 0.1166], ["Ga", 0.3333, 0.6667, 0.1166], ["Ga", 0.3333, 0.1667, 0.1166], ["Ga", 0.5, 0.5, 0.1166], ["Ga", 0.6667, 0.8333, 0.1166], ["Ga", 0.5, 0.0, 0.1166], ["Ga", 0.6667, 0.3333, 0.1166], ["Ga", 0.8333, 0.6667, 0.1166], ["Ga", 0.8333, 0.1667, 0.1166], ["N", 0.1667, 0.6667, 0.1309], ["N", 0.3333, 1.0, 0.1309], ["N", 0.1667, 0.1667, 0.1309], ["N", 0.3333, 0.5, 0.1309], ["N", 0.5, 0.8333, 0.1309], ["N", 0.5, 0.3333, 0.1309], ["N", 0.6667, 0.6667, 0.1309], ["N", 0.8333, 1.0, 0.1309], ["N", 0.6667, 0.1667, 0.1309], ["N", 0.8333, 0.5, 0.1309], ["N", 0.0, 0.8333, 0.1309], ["N", 1.0, 0.3333, 0.1309], ["Ga", 0.1667, 0.6667, 0.1749], ["Ga", 0.3333, 1.0, 0.1749], ["Ga", 0.1667, 0.1667, 0.1749], ["Ga", 0.3333, 0.5, 0.1749], ["Ga", 0.5, 0.8333, 0.1749], ["Ga", 0.5, 0.3333, 0.1749], ["Ga", 0.6667, 0.6667, 0.1749], ["Ga", 0.8333, 1.0, 0.1749], ["Ga", 0.6667, 0.1667, 0.1749], ["Ga", 0.8333, 0.5, 0.1749], ["Ga", 0.0, 0.8333, 0.1749], ["Ga", 1.0, 0.3333, 0.1749], ["N", 0.0, 0.5, 0.1892], ["N", 0.1667, 0.8333, 0.1892], ["N", 0.0, 0.0, 0.1892], ["N", 0.1667, 0.3333, 0.1892], ["N", 0.3333, 0.6667, 0.1892], ["N", 0.3333, 0.1667, 0.1892], ["N", 0.5, 0.5, 0.1892], ["N", 0.6667, 0.8333, 0.1892], ["N", 0.5, 0.0, 0.1892], ["N", 0.6667, 0.3333, 0.1892], ["N", 0.8333, 0.6667, 0.1892], ["N", 0.8333, 0.1667, 0.1892], ["Ga", 0.0, 0.5, 0.2332], ["Ga", 0.1667, 0.8333, 0.2332], ["Ga", 0.0, 0.0, 0.2332], ["Ga", 0.1667, 0.3333, 0.2332], ["Ga", 0.3333, 0.6667, 0.2332], ["Ga", 0.3333, 0.1667, 0.2332], ["Ga", 0.5, 0.5, 0.2332], ["Ga", 0.6667, 0.8333, 0.2332], ["Ga", 0.5, 0.0, 0.2332], ["Ga", 0.6667, 0.3333, 0.2332], ["Ga", 0.8333, 0.6667, 0.2332], ["Ga", 0.8333, 0.1667, 0.2332], ["N", 0.1667, 0.6667, 0.2475], ["N", 0.3333, 1.0, 0.2475], ["N", 0.1667, 0.1667, 0.2475], ["N", 0.3333, 0.5, 0.2475], ["N", 0.5, 0.8333, 0.2475], ["N", 0.5, 0.3333, 0.2475], ["N", 0.6667, 0.6667, 0.2475], ["N", 0.8333, 1.0, 0.2475], ["N", 0.6667, 0.1667, 0.2475], ["N", 0.8333, 0.5, 0.2475], ["N", 0.0, 0.8333, 0.2475], ["N", 1.0, 0.3333, 0.2475], ["H", 0.3333, 1.0, 0.2704], ["H", 0.1667, 0.1667, 0.2704], ["H", 0.3333, 0.5, 0.2704], ["H", 0.5, 0.8333, 0.2704], ["H", 0.6667, 0.6667, 0.2704], ["H", 0.6667, 0.1667, 0.2704], ["H", 0.8333, 0.5, 0.2704], ["H", 0.0, 0.8333, 0.2704], ["H", 1.0, 0.3333, 0.2704], ["O", 0.7465, 0.4098, 0.7894], ["O", 0.4411, 0.7422, 0.9031], ["O", 0.5031, 0.6265, 0.7283], ["Sc", 0.0551, 0.4026, 0.7459], ["Sc", 0.4938, 0.3352, 0.9364], ["Sc", 0.2065, 0.8094, 0.8235], ["O", 0.126, 0.2845, 0.8445], ["O", 0.6941, 0.1399, 0.7827], ["Sc", 0.7885, 0.9356, 0.8226], ["O", 0.1515, 0.8249, 0.673], ["O", 0.3194, 0.9586, 0.9048], ["O", 0.785, 0.2136, 0.8957], ["Sc", 0.6692, 0.0018, 0.6935], ["Sc", 0.2107, 0.4578, 0.817], ["O", 0.6848, 0.6968, 0.906], ["O", 0.2247, 0.2896, 0.786], ["O", 0.4997, 0.9948, 0.6702], ["Sc", 0.8364, 0.5449, 0.7512], ["Sc", 0.9257, 0.1691, 0.8735], ["O", 0.3347, 0.1709, 0.9574], ["O", 0.3318, 0.8682, 0.7855], ["O", 0.2082, 0.1199, 0.8934], ["O", 0.8303, 0.1662, 0.9584], ["O", 0.1959, 0.3504, 0.67], ["Sc", 0.3454, 0.9853, 0.6931], ["O", 0.9032, 0.0254, 0.904], ["O", 0.3967, 0.5415, 0.8443], ["Sc", 0.8407, 0.8394, 0.9317], ["Sc", 0.0008, 0.8554, 0.6962], ["Sc", 0.3899, 0.4539, 0.7585], ["O", 0.5124, 0.503, 0.6728], ["O", 0.0238, 0.0148, 0.671], ["O", 0.0556, 0.2387, 0.7283], ["Sc", 0.6696, 0.1668, 0.935], ["O", 0.1496, 0.3323, 0.9608], ["O", 0.8542, 0.6875, 0.9588], ["Sc", 0.9943, 0.1679, 0.938], ["Sc", 0.1626, 0.1876, 0.6949], ["Sc", 0.5032, 0.3273, 0.6966], ["O", 0.4057, 0.9053, 0.845], ["O", 0.6479, 0.3131, 0.9583], ["O", 0.0154, 0.0101, 0.9579], ["Sc", 0.4147, 0.7362, 0.86], ["Sc", 0.8374, 0.2906, 0.8101], ["Sc", 0.5803, 0.5838, 0.8715], ["O", 0.2182, 0.9845, 0.8425], ["O", 0.4357, 0.1307, 0.7257], ["O", 0.9584, 0.4959, 0.7274], ["O", 0.0128, 0.7255, 0.849], ["O", 0.1538, 0.6445, 0.9094], ["O", 0.8135, 0.1751, 0.6699], ["O", 0.1807, 0.8303, 0.9573], ["O", 0.7462, 0.1851, 0.7256], ["Sc", 0.844, 0.5908, 0.821], ["Sc", 0.8167, 0.3393, 0.6929], ["O", 0.3355, 0.6498, 0.9574], ["O", 0.6632, 0.4874, 0.8473], ["Sc", 0.1777, 0.1387, 0.8227], ["O", 0.5299, 0.4801, 0.7883], ["O", 0.7695, 0.9205, 0.7202], ["O", 0.8326, 0.7118, 0.673], ["O", 0.6365, 0.8245, 0.6703], ["Sc", 0.1458, 0.6444, 0.6968], ["Sc", 0.3429, 0.8231, 0.9303], ["O", 0.863, 0.7312, 0.734], ["Sc", 0.3951, 0.097, 0.8704], ["Sc", 0.6864, 0.7271, 0.7029], ["Sc", 0.0851, 0.1311, 0.7595], ["Sc", 0.1937, 0.0008, 0.9326], ["O", 0.3571, 0.5935, 0.7842], ["O", 0.2038, 0.6283, 0.8402], ["O", 0.9772, 0.0029, 0.8428], ["O", 0.3423, 0.3412, 0.7194], ["O", 0.0269, 0.3867, 0.79], ["Sc", 0.5341, 0.328, 0.8154], ["Sc", 0.353, 0.5202, 0.6937], ["Sc", 0.5209, 0.6544, 0.9343], ["O", 0.3037, 0.6535, 0.6715], ["O", 0.6733, 0.8146, 0.958], ["O", 0.3323, 0.1594, 0.6726], ["Sc", 0.6142, 0.2224, 0.7517], ["O", 0.6554, 0.3283, 0.6699], ["O", 0.0934, 0.3246, 0.9031], ["O", 0.6674, 0.3997, 0.7276], ["O", 0.888, 0.4327, 0.8432], ["O", 0.6036, 0.8666, 0.7923], ["O", 0.4369, 0.4507, 0.9028], ["O", 0.2525, 0.8279, 0.7267], ["O", 0.1298, 0.0194, 0.727], ["Sc", 0.0359, 0.5777, 0.8715], ["O", 0.0115, 0.833, 0.9117], ["O", 0.5471, 0.2435, 0.9017], ["O", 0.4551, 0.1501, 0.7857], ["O", 0.8958, 0.0077, 0.7792], ["O", 0.7782, 0.7382, 0.8057], ["Sc", 0.725, 0.342, 0.8759], ["O", 0.1361, 0.9977, 0.7854], ["Sc", 0.0524, 0.9178, 0.8709], ["Sc", 0.2634, 0.3177, 0.8794], ["Sc", 0.5231, 0.0237, 0.8095], ["Sc", 0.5513, 0.6621, 0.8065], ["O", 0.2316, 0.5587, 0.728], ["Sc", 0.9806, 0.647, 0.9338], ["Sc", 0.3801, 0.755, 0.7517], ["O", 0.5075, 0.9902, 0.955], ["O", 0.807, 0.1194, 0.8352], ["O", 0.0119, 0.5073, 0.9593], ["O", 0.9752, 0.6817, 0.7854], ["O", 0.5838, 0.1961, 0.8402], ["O", 0.3656, 0.2579, 0.8443], ["Sc", 0.9308, 0.8329, 0.7747], ["Sc", 0.1563, 0.4899, 0.9361], ["O", 0.9893, 0.4988, 0.6705], ["Sc", 0.2891, 0.9971, 0.7584], ["Sc", 0.7201, 0.9984, 0.7566], ["O", 0.6169, 0.7726, 0.8471], ["O", 0.87, 0.5154, 0.8992], ["O", 0.508, 0.4969, 0.9605], ["O", 0.5345, 0.9222, 0.7335]]}, "definitions": "The barrier for holes is the channel's valence edge less the insulator's, and that for electrons is the insulator's conduction edge less the channel's. By our own rule, the glass's valence edge passes over one filled level for every 20 anions, which in oxides usually puts it 0.2 to 0.7 eV under the highest, and with nitrogen can put it further. Its conduction edge passes over up to as many empty levels that are spread over fewer than ten atoms.", "notes_on_the_results": {"known_limit": "Against 12 measured cases on GaN and SiC, ten of this method's conduction edges were within about 0.8 eV, as often high as low. MgO's was about 3 eV too low, and that of an oxide of Al and Ti 1.5 eV too high. So a change in the barrier for electrons between insulators was no better than predicting none. "}, "run_times": ["r²SCAN and HSE06 on the channel's crystal (4 atoms): 11 s on 16 vCPUs (Intel Xeon).", "melt, quench and vibrations of the glass with PET-MAD, 6 runs (105 atoms): 959 to 2,937 s each on 4 vCPUs (AMD EPYC, Intel Xeon).", "r²SCAN relaxation of the glass in the DFT code, 6 runs (105 atoms): 75 to 466 s each on 16 vCPUs (AMD EPYC, Intel Xeon).", "levels of the glass in the DFT code, once with HSE06 and twice with dielectric-dependent PBE0, 6 runs (105 atoms): 253 to 497 s each on 16 vCPUs (AMD EPYC).", "melt and quench of the insulator on the channel with PET-MAD, 10 runs (287 atoms): 556 to 1,922 s each on 16 vCPUs (AMD EPYC, Intel Xeon).", "r²SCAN relaxation of the stack in the DFT code, 10 runs (377 atoms): 369 to 1,506 s each on 16 vCPUs (AMD EPYC, Intel Xeon)."]}